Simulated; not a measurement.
{"fragment": "CuCl", "formula": "CuCl", "covered_by": "Cl*, 8 in the cell, or 5.5 a nm²", "face": "θ-CuAl₂(001)", "about": "Part of a network of reactions for the thermal atomic layer deposition of CuAl2 on itself. The slab was cut from the crystal at rev-vdW-DF2's lattice (a = 6.044, c = 4.870 Å), and is 7.1 Å thick, with its lowest 55% of atoms held and Al outermost. In rev-vdW-DF2 it had the lowest surface energy of 29 endings of 9 low-index faces that aren't polar, each in its smallest cell, at chemical potentials midway between those of the film's equilibria with its two neighbouring solids. In rev-vdW-DF2's tests of this slab with Cl, CO and an adatom, a finer k-mesh than the energies' moved an energy of adsorption by up to 0.07 eV (5.8%), a wider cell (where the site was the same) by 0.02 eV (1.8%), and more held layers by 0.10 eV (8.0%), where the percentages are of those energies' mean size. The film is taken to be this form of the crystal, though it may grow in another, or be amorphous.", "method": "Plane-wave PAW DFT in our DFT code. rev-vdW-DF2 made the structures and vibrations, from starts that learned potentials proposed, and r²SCAN+rVV10, optB88-vdW and RPBE are single points on those structures. optB88-vdW is close kin to rev-vdW-DF2, so their agreement shows little. RPBE has no dispersion, so it binds large fragments too weakly, to the slab and to each other. A star marks what is adsorbed. Energies are electronic, with no zero-point energy unless they say so. PET-MAD ran with D3 dispersion. The slab is Al64Cu24, with its lowest 48 atoms held, in a cell of 1.46 nm² by 22.5 Å, with a dipole correction. Its k-mesh is 3×3 for structures and 3×3 for energies, which are extrapolated from a Gaussian smearing of 0.2 eV. Each energy had a search for lower electronic states. rev-vdW-DF2's also tested for a magnet, and the other methods have spin only where it found one. In a bond or a structure the slab's atoms are marked (s) and the layer's (l), and z is from the slab's highest atom under the layer alone. Atoms count as bonded within 1.22 times the sum of their covalent radii plus 0.1 Å, and hollows of different stacking aren't told apart. Wavenumbers are with the slab held still, so by the reduced mass the stretch of a bond to one of its atoms is too low, by up to about half where that atom is much the lighter. The layer is held still too, so the stretch of a heavy atom's bond to one of its light atoms can be several times too low. The layer's copies are spectators, and whatever the equation names is added to them. Every structure has that same count, which stay whole on the slab but are arranged anew, and its energy is taken against the layer alone, as its own search arranged it, which needn't be the lowest way. What is added can squeeze the spectators into the rest of a small cell, which can cost more than on a wide face at this coverage. Only a metal atom that is added, bare or in a complex, may bond to spectators, and not if one of its ligands is their like. Any other bond to one counts as another species, and so as another step. Whether such a layer would form, or last at a process's temperature, isn't tested here.", "the_layer_alone_in_rev-vdW-DF2": {"copies_by_their_bonds": {"Cl to 2 Al": 4, "Cl to 1 Al": 4}}, "known_errors": ["Against 9 binding energies of H, O and small molecules on Ru, Rh and Ir, derived from measurements, the mean absolute error was 0.33 eV (29% of the mean size) in rev-vdW-DF2, 0.49 (43%) in r²SCAN+rVV10, 0.33 (29%) in optB88-vdW and 0.29 (25%) in RPBE. In rev-vdW-DF2, all of them were too strong. RPBE's error is mostly that of NH₃ and two alkanes, which it binds too weakly or not at all. In rev-vdW-DF2, 7 differences between them of over 0.2 eV (0.61 on average) were 25% off, and 100% had the right sign. So rev-vdW-DF2 missed our pass mark (0.2 eV and 25%, with differences under 50% off and 85% right in sign). Trends between faces are barely tested. No measured case had a halogen, a precursor or a large ligand, or was on Mo or a compound.", "In all 26 whole reactions that were checked against tabulated enthalpies (of metal halides, carbonyls and RuO₄), all four methods put the way from the gaseous precursor to the film too far uphill, by a mean 1.6 to 1.9 eV a molecule (47% to 57% of the mean size). Their spread doesn't show this error, and how it's shared among the steps is unknown.", "That check is of clean faces. Among spectators only two values were checked, water's binding among O on Ru and CO's barrier to burning among O on Rh (with 0.44 of a layer, against the measured 0.5), and the mean absolute error was 0.18 eV (20% of the mean size) in rev-vdW-DF2, 0.33 (37%) in r²SCAN+rVV10, 0.18 (21%) in optB88-vdW and 0.27 (30%) in RPBE. These are too few for a pass.", "A lower arrangement may exist. A fragment that is no step's reactant has seldom had such a start.", "Of 161 random states and tops on covered faces, a search twice as long from another seed found one lower by over 0.1 eV for 29 (18%), by 1.12 eV at most, and only a higher one for 25. It found one for 1 of the 2 that had none.", "In 14 random cases with no spin in the narrower cells, VASP's r²SCAN+rVV10 gave the saddles' heights over their two ends within 0.008 eV of this program's on average (1.0% of their mean size), and 0.04 eV at worst."], "search": "The learned potential PET-MAD relaxed 56 starts, and then 32 changes to the lowest. The starts brought the free molecule down onto the layer or into a hole in it, or took its poses from the clean face, so a lower form may lie behind a barrier. Some were set aside, as it bonded to a spectator (23 starts); it broke up (4 starts). Another learned potential relaxed the lowest again. DFT relaxed 5 of the proposed structures.", "reaction": "CuCl(g) → CuCl*", "its_energy_eV": {"covered": {"rev-vdW-DF2": -2.66, "r²SCAN+rVV10": -2.82, "optB88-vdW": -2.71, "RPBE": -1.84, "range": "0.98 eV, 39% of their mean size (0.16 eV without RPBE)", "signs": "agree"}, "clean": {"rev-vdW-DF2": -3.32, "r²SCAN+rVV10": -3.65, "optB88-vdW": -3.34, "RPBE": -2.73}}, "rise_from_the_clean_face_eV": {"rev-vdW-DF2": 0.66, "r²SCAN+rVV10": 0.82, "optB88-vdW": 0.62, "RPBE": 0.88, "range": "0.26 eV, 35% of their mean size (0.20 eV without RPBE)", "signs": "agree"}, "in_rev-vdW-DF2": {"bonded": "Cu to 4 Al and 1 Cu; Cl to 1 Al", "bonded_on_the_clean_face": "Cu to 4 Al and 1 Cu; Cl to 1 Al", "bonds_to_the_slab_Å": {"Cu1–Cu(s)": [2.4], "Cu1–Al(s)": [2.45, 2.47, 2.73, 2.82], "Cl2–Al(s)": [2.36]}, "own_bonds_Å": {"Cu1–Cl2": 2.25}, "bader_charge_e": "not given, as its basins were doubtful", "work_function_eV": {"the_layer_alone": 5.16, "with_it": 5.33}, "to_the_nearest_spectators_Å": ["Cu1–Cl(l) 3.20", "Cl2–Cl(l) 3.38", "Cl2–Cl(l) 3.79"], "structure_Å": "Cu1 0.00 0.00 0.87; Cl2 -0.94 -1.58 2.17; Cu(s) 0.15 -0.45 -1.48; Al(s) 0.86 1.86 -0.48; Al(s) 1.88 -1.72 -0.32; Al(s) -1.92 0.66 -0.53; Al(s) -0.82 -2.44 -0.01; Cl(l) 3.12 -0.51 1.34; Cl(l) -1.70 -4.87 2.10; Cl(l) -4.38 -0.06 1.74"}, "doubts": ["Some of these results are doubtful; see the notes after them."], "notes_on_the_results": {"doubts": ["In rev-vdW-DF2 2 of 7 starts of CuCl* on the clean face didn't stay as they were. The lowest of those became Cu* + Cl*, 0.13 eV below the given state, which may be short-lived."]}, "run_times": ["a search for a fragment's layers with the learned potential PET-MAD (108 atoms): 1,717 s on 16 vCPUs (AMD EPYC).", "anneals by molecular dynamics, and relaxations with a learned potential, and not DFT (96 atoms): 93 s on one shared H100.", "relaxations with a learned potential, and not DFT, 2 runs (96 to 98 atoms): 1 to 2 s each on one shared H100.", "rev-vdW-DF2 relaxation of a slab in our DFT code, 10 runs (96 to 98 atoms): 121 to 274 s each on 16 vCPUs (AMD EPYC, Intel Xeon).", "rev-vdW-DF2 single point on a slab in our DFT code, with a search for lower electronic states, 3 runs (96 to 98 atoms): 35 to 260 s each on 16 vCPUs (AMD EPYC).", "a search for a fragment's poses with the learned potential PET-MAD (90 atoms): 260 s on 16 vCPUs (AMD EPYC).", "a search for a fragment's poses among spectators with the learned potential PET-MAD (98 atoms): 713 s on 16 vCPUs (Intel Xeon).", "r²SCAN+rVV10 single point on a slab in our DFT code, with a search for lower electronic states, 2 runs (96 to 98 atoms): 110 to 163 s each on 16 vCPUs (AMD EPYC).", "optB88-vdW single point on a slab in our DFT code, with a search for lower electronic states, 2 runs (96 to 98 atoms): 45 to 50 s each on 16 vCPUs (AMD EPYC).", "RPBE single point on a slab in our DFT code, with a search for lower electronic states, 2 runs (96 to 98 atoms): 40 to 46 s each on 16 vCPUs (AMD EPYC, Intel Xeon).", "rev-vdW-DF2 force constants of an adsorbate by finite differences in our DFT code (98 atoms): 254 s on 16 vCPUs (AMD EPYC)."]}